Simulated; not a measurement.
{"material": "amorphous Nb₂O₅ on InSb", "family": "amorphous insulators on silicon, germanium and other cubic channels", "design": {"channel": "InSb", "host": "Nb", "guest": null, "share": 0.5, "nitrogen": 0}, "what": "one periodic stack of amorphous Nb₂O₅ and InSb(001), with two interfaces", "formula": "In48Nb50O137Sb40", "method": "A stack is periodic, with two abrupt interfaces on InSb(001), and has no native oxide, interlayer, hydrogen or fixed charge. Both of the channel's faces end in In. The insulator has just enough extra anions to take the electrons of the faces' cut bonds. The insulator was melted and quenched between the faces by the learned potential PET-MAD, with every mass set to 25 u, under restraints that keep the channel whole, its back bonds free of anions, the anions apart and the film unpolarised. Then r²SCAN relaxed it for up to about eight steps at one k-point, with the channel's inner planes held, and lined up the two sides by the potentials at their atoms. The insulator's edges are medians over 6 cells of the glass alone, which PET-MAD quenched and r²SCAN relaxed. They are from PBE0 with 1/ε∞ of exact exchange, in one snapshot of PET-MAD's zero-point and 300 K vibrations. The channel's edges are HSE06's at r²SCAN's lattice, with the valence edge raised as spin–orbit coupling raises r²SCAN's. The code is our DFT code, but for the channel's lattice and spin–orbit shift and the glass's ε∞, which are VASP's.", "check_against_measurements": {"summary": "This method failed its check, against internal photoemission from one group on 12 channels and photoemission from seven groups on silicon. Between channels, a change in the insulator's conduction edge over the channel's valence edge was 0.68 eV off (root mean square), where 0.5 was allowed and predicting no change gives 0.70. A change of insulator was 0.69 eV off for electrons, against 0.64, and 0.87 for holes, against 0.92. Without silica, both were about twice as far off as predicting no change. Against internal photoemission, the conduction edges of insulators other than silica lay 0.5 eV too low on silicon, on average, and 0.5 eV too high on germanium. Barriers for holes were 0.7 eV too high on average, and Al₂O₃'s and HfO₂'s on silicon 0.9 to 2.3 eV too high. Nine of the alloy channels weren't compared, SiGe among them. The channel's gap, which the barrier for electrons subtracts, is unchecked, as are the density, the permittivity and the bonds.", "properties": {}}, "caveats": ["The potential feels no long-range field, and it sets where the ions near the interface end up, and so the interface's dipole. Melting eight pairs again in r²SCAN moved their mean barriers by up to 0.7 eV, and the standard errors leave that out.", "A stack has a gap if r²SCAN gives it over 0.3 eV at its one k-point. The others are averaged in, and the mean is unsound if they are the majority.", "By our own rule, a cell is partly crystallised if its cations' strongest Bragg peak is over half a perfect crystal's. Glassy ones have 0.15 to 0.4 of it, and some lie between.", "The hybrid's gaps of these glasses can miss those of real films by about 2 eV either way. Silica's is 9.9 eV against a measured 8.9 (Afanas'ev and Stesmans, 2000)."], "caution": "Some of these results are doubtful; see the notes after them.", "this_stack": {"electron_barrier_ev": 1.662, "hole_barrier_ev": 3.589, "r2scan_gap_at_one_k_point_ev": 1.029}, "mean_of_all_stacks": {"electron_barrier_ev": 1.761, "hole_barrier_ev": 3.491, "percent_with_a_gap": 100.0}, "partly_crystallised": false, "strongest_bragg_peak_of_the_cations": 0.155, "mean_atom_of_the_channel_faces": {"bonds_to_insulator_anions": 2.5, "bonds_to_insulator_cations": 0.0, "bonds_along_the_face": 0.0, "share_with_under_four_bonds": 0.0}, "largest_force_left_ev_angstrom": 0.081, "quench_ps": 14.4, "structure_from_learned_potential": {"lattice_angstrom": [[13.113, 0.0, 0.0], [0.0, 13.113, 0.0], [0.0, 0.0, 38.795]], "sites_fractional": [["In", 0.0073, 0.0051, 0.4237], ["In", 0.2188, 0.2047, 0.435], ["In", 0.9963, 0.4978, 0.4072], ["In", 0.2297, 0.7438, 0.42], ["In", 0.5284, 0.0114, 0.4185], ["In", 0.7912, 0.286, 0.4235], ["In", 0.5196, 0.5252, 0.4312], ["In", 0.7052, 0.7323, 0.4222], ["Sb", 0.1333, 0.3537, 0.3814], ["Sb", 0.3742, 0.1323, 0.3845], ["Sb", 0.1172, 0.8769, 0.3768], ["Sb", 0.3704, 0.6151, 0.385], ["Sb", 0.6238, 0.3791, 0.3865], ["Sb", 0.879, 0.1306, 0.3806], ["Sb", 0.6179, 0.8682, 0.3747], ["Sb", 0.8612, 0.6369, 0.3788], ["In", 0.001, 0.2496, 0.3369], ["In", 0.2544, 0.0029, 0.3392], ["In", 0.9947, 0.7484, 0.3367], ["In", 0.2479, 0.4927, 0.3398], ["In", 0.5019, 0.2537, 0.3402], ["In", 0.7519, 0.002, 0.3385], ["In", 0.4871, 0.7389, 0.3378], ["In", 0.7455, 0.498, 0.3392], ["Sb", 0.125, 0.125, 0.2958], ["Sb", 0.375, 0.375, 0.2958], ["Sb", 0.125, 0.625, 0.2958], ["Sb", 0.375, 0.875, 0.2958], ["Sb", 0.625, 0.125, 0.2958], ["Sb", 0.875, 0.375, 0.2958], ["Sb", 0.625, 0.625, 0.2958], ["Sb", 0.875, 0.875, 0.2958], ["In", 0.0, 0.0, 0.2535], ["In", 0.25, 0.25, 0.2535], ["In", 0.0, 0.5, 0.2535], ["In", 0.25, 0.75, 0.2535], ["In", 0.5, 0.0, 0.2535], ["In", 0.75, 0.25, 0.2535], ["In", 0.5, 0.5, 0.2535], ["In", 0.75, 0.75, 0.2535], ["Sb", 0.125, 0.375, 0.2113], ["Sb", 0.375, 0.125, 0.2113], ["Sb", 0.125, 0.875, 0.2113], ["Sb", 0.375, 0.625, 0.2113], ["Sb", 0.625, 0.375, 0.2113], ["Sb", 0.875, 0.125, 0.2113], ["Sb", 0.625, 0.875, 0.2113], ["Sb", 0.875, 0.625, 0.2113], ["In", 0.0, 0.25, 0.169], ["In", 0.25, 0.0, 0.169], ["In", 0.0, 0.75, 0.169], ["In", 0.25, 0.5, 0.169], ["In", 0.5, 0.25, 0.169], ["In", 0.75, 0.0, 0.169], ["In", 0.5, 0.75, 0.169], ["In", 0.75, 0.5, 0.169], ["Sb", 0.125, 0.125, 0.1267], ["Sb", 0.375, 0.375, 0.1267], ["Sb", 0.125, 0.625, 0.1267], ["Sb", 0.375, 0.875, 0.1267], ["Sb", 0.625, 0.125, 0.1267], ["Sb", 0.875, 0.375, 0.1267], ["Sb", 0.625, 0.625, 0.1267], ["Sb", 0.875, 0.875, 0.1267], ["In", 0.0025, 0.9941, 0.0854], ["In", 0.2583, 0.2418, 0.0873], ["In", 0.9965, 0.5013, 0.083], ["In", 0.2506, 0.7494, 0.0835], ["In", 0.4983, 0.0017, 0.0847], ["In", 0.7464, 0.2543, 0.085], ["In", 0.4927, 0.514, 0.0821], ["In", 0.7529, 0.7421, 0.0814], ["Sb", 0.1384, 0.3703, 0.0482], ["Sb", 0.3745, 0.1278, 0.0417], ["Sb", 0.1258, 0.8735, 0.0412], ["Sb", 0.3782, 0.6469, 0.0358], ["Sb", 0.616, 0.3783, 0.0439], ["Sb", 0.8828, 0.129, 0.0474], ["Sb", 0.6062, 0.8647, 0.0432], ["Sb", 0.8769, 0.6179, 0.0373], ["In", 0.0476, 0.2139, 0.0083], ["In", 0.2414, 0.0113, 0.9978], ["In", 0.0462, 0.7146, 0.9962], ["In", 0.252, 0.5014, 0.0031], ["In", 0.4595, 0.2912, 0.9996], ["In", 0.734, 0.0098, 0.0146], ["In", 0.4548, 0.8218, 0.9881], ["In", 0.7549, 0.4624, 0.9944], ["O", 0.2777, 0.9501, 0.6746], ["O", 0.6393, 0.7184, 0.7047], ["O", 0.1402, 0.9553, 0.8168], ["O", 0.6292, 0.6216, 0.4457], ["O", 0.5507, 0.7349, 0.567], ["O", 0.7854, 0.3026, 0.9712], ["O", 0.2142, 0.3169, 0.4728], ["O", 0.0367, 0.5822, 0.921], ["Nb", 0.061, 0.3397, 0.6082], ["O", 0.8766, 0.4137, 0.6906], ["Nb", 0.7499, 0.9798, 0.4683], ["O", 0.7222, 0.237, 0.5442], ["O", 0.4888, 0.7244, 0.7612], ["Nb", 0.6256, 0.6544, 0.9531], ["Nb", 0.8138, 0.3782, 0.6443], ["O", 0.0997, 0.3932, 0.9156], ["O", 0.9968, 0.3903, 0.7486], ["O", 0.5851, 0.1507, 0.8417], ["O", 0.6095, 0.6419, 0.9979], ["O", 0.8959, 0.4139, 0.4386], ["O", 0.1866, 0.1383, 0.8228], ["O", 0.3364, 0.4329, 0.8789], ["O", 0.7278, 0.8453, 0.4603], ["Nb", 0.3995, 0.5867, 0.6687], ["O", 0.3035, 0.2649, 0.92], ["O", 0.2774, 0.6361, 0.7832], ["O", 0.8916, 0.5455, 0.7612], ["O", 0.2471, 0.0027, 0.7526], ["Nb", 0.1693, 0.2551, 0.6906], ["Nb", 0.3881, 0.9228, 0.8703], ["Nb", 0.4468, 0.4405, 0.5246], ["O", 0.4566, 0.5472, 0.5539], ["O", 0.7065, 0.2923, 0.6678], ["Nb", 0.909, 0.1214, 0.6259], ["O", 0.0017, 0.0401, 0.6394], ["O", 0.5292, 0.0705, 0.7739], ["Nb", 0.2391, 0.8404, 0.9315], ["O", 0.0537, 0.5559, 0.696], ["O", 0.3939, 0.5564, 0.7237], ["Nb", 0.3408, 0.957, 0.4703], ["Nb", 0.4527, 0.6855, 0.8927], ["Nb", 0.8412, 0.8433, 0.9418], ["O", 0.4342, 0.047, 0.8846], ["Nb", 0.118, 0.8375, 0.8516], ["O", 0.8189, 0.4664, 0.8193], ["Nb", 0.767, 0.1802, 0.6876], ["Nb", 0.3247, 0.3927, 0.9273], ["O", 0.9316, 0.1456, 0.5214], ["O", 0.8298, 0.0758, 0.5842], ["O", 0.8857, 0.4935, 0.9609], ["Nb", 0.5056, 0.1914, 0.8025], ["O", 0.9891, 0.2197, 0.5971], ["O", 0.9063, 0.3041, 0.7943], ["Nb", 0.5538, 0.0347, 0.7275], ["O", 0.1929, 0.3903, 0.7026], ["O", 0.5022, 0.736, 0.9442], ["O", 0.4571, 0.0864, 0.6971], ["Nb", 0.6014, 0.4261, 0.9148], ["Nb", 0.5207, 0.7946, 0.7192], ["O", 0.0761, 0.1257, 0.4563], ["O", 0.55, 0.549, 0.6781], ["O", 0.3178, 0.3749, 0.5314], ["O", 0.5438, 0.4325, 0.8649], ["O", 0.0542, 0.2171, 0.7137], ["O", 0.2664, 0.1584, 0.7008], ["O", 0.0869, 0.5883, 0.4396], ["O", 0.7337, 0.0249, 0.5155], ["O", 0.4609, 0.4764, 0.4791], ["O", 0.9541, 0.5413, 0.4909], ["O", 0.6724, 0.058, 0.4387], ["O", 0.1722, 0.7207, 0.9558], ["O", 0.2014, 0.3, 0.774], ["Nb", 0.8225, 0.3851, 0.8599], ["O", 0.1891, 0.7224, 0.472], ["O", 0.9392, 0.4103, 0.6191], ["O", 0.6447, 0.669, 0.6286], ["O", 0.4654, 0.5094, 0.7956], ["O", 0.1207, 0.3657, 0.5663], ["O", 0.0421, 0.0135, 0.876], ["O", 0.9982, 0.3241, 0.9694], ["O", 0.6531, 0.5196, 0.573], ["O", 0.9522, 0.7784, 0.9584], ["O", 0.7894, 0.9322, 0.9725], ["Nb", 0.1703, 0.6238, 0.9144], ["O", 0.9345, 0.1239, 0.9608], ["O", 0.1842, 0.5781, 0.8679], ["O", 0.0548, 0.1888, 0.9121], ["O", 0.0857, 0.9809, 0.5186], ["Nb", 0.0457, 0.0619, 0.9326], ["O", 0.8831, 0.0034, 0.4581], ["O", 0.5085, 0.9634, 0.9668], ["O", 0.775, 0.1798, 0.9207], ["O", 0.7885, 0.0772, 0.6562], ["O", 0.5976, 0.3433, 0.9639], ["O", 0.3242, 0.0704, 0.9549], ["O", 0.6184, 0.9117, 0.7178], ["Nb", 0.963, 0.2449, 0.7531], ["Nb", 0.4076, 0.6045, 0.7664], ["O", 0.1455, 0.9469, 0.9367], ["O", 0.4378, 0.6187, 0.6231], ["O", 0.8048, 0.4282, 0.5276], ["O", 0.3755, 0.8962, 0.9201], ["O", 0.571, 0.2775, 0.7784], ["Nb", 0.8872, 0.2501, 0.9437], ["O", 0.0507, 0.7315, 0.5153], ["Nb", 0.1779, 0.3553, 0.5165], ["O", 0.3406, 0.3818, 0.9801], ["O", 0.6767, 0.5131, 0.9489], ["O", 0.4164, 0.6052, 0.8557], ["O", 0.9946, 0.1995, 0.8492], ["Nb", 0.4505, 0.0559, 0.938], ["Nb", 0.6994, 0.3933, 0.5578], ["O", 0.1332, 0.767, 0.8961], ["O", 0.4648, 0.4362, 0.9285], ["O", 0.0836, 0.5404, 0.9892], ["O", 0.2972, 0.8616, 0.9777], ["O", 0.6061, 0.0993, 0.9155], ["O", 0.6605, 0.1242, 0.7149], ["Nb", 0.4264, 0.4524, 0.8421], ["O", 0.2558, 0.635, 0.6729], ["O", 0.1159, 0.0984, 0.9773], ["O", 0.9296, 0.9686, 0.9223], ["O", 0.737, 0.4552, 0.8873], ["O", 0.6707, 0.1345, 0.9899], ["O", 0.4806, 0.9753, 0.4691], ["O", 0.7406, 0.4957, 0.6488], ["Nb", 0.26, 0.2755, 0.8127], ["O", 0.0709, 0.888, 0.4578], ["O", 0.2446, 0.8999, 0.8757], ["O", 0.8161, 0.8472, 0.8917], ["Nb", 0.6721, 0.6149, 0.6712], ["Nb", 0.0181, 0.4698, 0.9538], ["Nb", 0.8984, 0.9499, 0.8718], ["Nb", 0.8014, 0.1258, 0.5412], ["O", 0.2698, 0.4552, 0.8163], ["O", 0.9069, 0.3314, 0.9025], ["O", 0.1329, 0.4684, 0.6322], ["O", 0.494, 0.1842, 0.9584], ["Nb", 0.2621, 0.0282, 0.7985], ["O", 0.9166, 0.0067, 0.825], ["O", 0.1553, 0.1993, 0.5252], ["Nb", 0.0803, 0.6056, 0.4872], ["Nb", 0.1272, 0.8418, 0.4968], ["O", 0.1582, 0.5025, 0.5076], ["Nb", 0.9195, 0.5288, 0.7126], ["O", 0.1557, 0.7311, 0.8255], ["O", 0.318, 0.7024, 0.9106], ["O", 0.1734, 0.3108, 0.8522], ["O", 0.1396, 0.2645, 0.6436], ["O", 0.4312, 0.9208, 0.7289], ["O", 0.3332, 0.4662, 0.6622], ["Nb", 0.6865, 0.1481, 0.877], ["O", 0.4808, 0.8087, 0.8681], ["O", 0.0192, 0.3395, 0.5019], ["O", 0.6243, 0.2887, 0.9028], ["Nb", 0.5498, 0.6246, 0.5897], ["O", 0.9766, 0.8345, 0.8519], ["O", 0.2384, 0.52, 0.9415], ["O", 0.7493, 0.3464, 0.5997], ["O", 0.9784, 0.4071, 0.8489], ["O", 0.8155, 0.2812, 0.4767], ["Nb", 0.1914, 0.5732, 0.8187], ["Nb", 0.0342, 0.087, 0.8261], ["O", 0.3604, 0.9493, 0.821], ["Nb", 0.0565, 0.3149, 0.8783], ["O", 0.5645, 0.5992, 0.9056], ["O", 0.3503, 0.1521, 0.7949], ["O", 0.821, 0.6127, 0.6943], ["O", 0.2673, 0.8859, 0.5056], ["O", 0.3189, 0.8782, 0.4325], ["Nb", 0.326, 0.018, 0.7079], ["Nb", 0.9439, 0.4475, 0.7933], ["O", 0.7385, 0.7379, 0.9466], ["O", 0.563, 0.3653, 0.5375], ["O", 0.8498, 0.2027, 0.729], ["O", 0.8896, 0.2392, 0.6573], ["O", 0.0687, 0.5278, 0.8021], ["Nb", 0.064, 0.114, 0.5053], ["O", 0.7735, 0.0399, 0.869], ["O", 0.7632, 0.259, 0.8534], ["Nb", 0.6482, 0.2117, 0.9518], ["O", 0.4402, 0.7388, 0.6868], ["Nb", 0.1824, 0.5113, 0.673], ["Nb", 0.8977, 0.3938, 0.4891], ["O", 0.2793, 0.0815, 0.4644], ["O", 0.4092, 0.3094, 0.8228], ["O", 0.0196, 0.1357, 0.7792]]}, "structure_after_r2scan": {"lattice_angstrom": [[13.113, 0.0, 0.0], [0.0, 13.113, 0.0], [0.0, 0.0, 38.795]], "sites_fractional": [["In", 0.0165, 0.0059, 0.4235], ["In", 0.2293, 0.2026, 0.4338], ["In", 0.0034, 0.5001, 0.4082], ["In", 0.2374, 0.7457, 0.4201], ["In", 0.5364, 0.0123, 0.4195], ["In", 0.7995, 0.2817, 0.423], ["In", 0.5281, 0.5244, 0.4301], ["In", 0.7118, 0.7315, 0.4221], ["Sb", 0.137, 0.3544, 0.3821], ["Sb", 0.3816, 0.1305, 0.3845], ["Sb", 0.1225, 0.8752, 0.3771], ["Sb", 0.3751, 0.6149, 0.3854], ["Sb", 0.6308, 0.3762, 0.3871], ["Sb", 0.8857, 0.1294, 0.3803], ["Sb", 0.6217, 0.8681, 0.3753], ["Sb", 0.8667, 0.6364, 0.3796], ["In", 0.004, 0.2532, 0.3368], ["In", 0.2571, 0.004, 0.3392], ["In", 0.9965, 0.75, 0.3366], ["In", 0.2498, 0.4943, 0.3399], ["In", 0.5045, 0.2558, 0.3401], ["In", 0.7537, 0.0031, 0.3386], ["In", 0.4886, 0.7404, 0.338], ["In", 0.7477, 0.4992, 0.3394], ["Sb", 0.125, 0.125, 0.2958], ["Sb", 0.375, 0.375, 0.2958], ["Sb", 0.125, 0.625, 0.2958], ["Sb", 0.375, 0.875, 0.2958], ["Sb", 0.625, 0.125, 0.2958], ["Sb", 0.875, 0.375, 0.2958], ["Sb", 0.625, 0.625, 0.2958], ["Sb", 0.875, 0.875, 0.2958], ["In", 0.0, 0.0, 0.2535], ["In", 0.25, 0.25, 0.2535], ["In", 0.0, 0.5, 0.2535], ["In", 0.25, 0.75, 0.2535], ["In", 0.5, 0.0, 0.2535], ["In", 0.75, 0.25, 0.2535], ["In", 0.5, 0.5, 0.2535], ["In", 0.75, 0.75, 0.2535], ["Sb", 0.125, 0.375, 0.2113], ["Sb", 0.375, 0.125, 0.2113], ["Sb", 0.125, 0.875, 0.2113], ["Sb", 0.375, 0.625, 0.2113], ["Sb", 0.625, 0.375, 0.2113], ["Sb", 0.875, 0.125, 0.2113], ["Sb", 0.625, 0.875, 0.2113], ["Sb", 0.875, 0.625, 0.2113], ["In", 0.0, 0.25, 0.169], ["In", 0.25, 0.0, 0.169], ["In", 0.0, 0.75, 0.169], ["In", 0.25, 0.5, 0.169], ["In", 0.5, 0.25, 0.169], ["In", 0.75, 0.0, 0.169], ["In", 0.5, 0.75, 0.169], ["In", 0.75, 0.5, 0.169], ["Sb", 0.125, 0.125, 0.1267], ["Sb", 0.375, 0.375, 0.1267], ["Sb", 0.125, 0.625, 0.1267], ["Sb", 0.375, 0.875, 0.1267], ["Sb", 0.625, 0.125, 0.1267], ["Sb", 0.875, 0.375, 0.1267], ["Sb", 0.625, 0.625, 0.1267], ["Sb", 0.875, 0.875, 0.1267], ["In", 0.0047, 0.9916, 0.0851], ["In", 0.2579, 0.2431, 0.0866], ["In", 0.9973, 0.5006, 0.0829], ["In", 0.2516, 0.748, 0.082], ["In", 0.4982, 0.0025, 0.0843], ["In", 0.7453, 0.2546, 0.085], ["In", 0.4925, 0.5134, 0.082], ["In", 0.752, 0.7435, 0.0814], ["Sb", 0.1433, 0.3755, 0.0459], ["Sb", 0.3755, 0.129, 0.0404], ["Sb", 0.1257, 0.8717, 0.0386], ["Sb", 0.3811, 0.6452, 0.0334], ["Sb", 0.6119, 0.3755, 0.0425], ["Sb", 0.8857, 0.1301, 0.0472], ["Sb", 0.6079, 0.8682, 0.0417], ["Sb", 0.8715, 0.6127, 0.0367], ["In", 0.0521, 0.2147, 0.0087], ["In", 0.2459, 0.01, 0.9966], ["In", 0.0379, 0.7097, 0.9971], ["In", 0.2579, 0.4997, 0.9975], ["In", 0.4592, 0.2887, 0.9957], ["In", 0.7422, 0.009, 0.0132], ["In", 0.4607, 0.8245, 0.9859], ["In", 0.752, 0.4593, 0.9939], ["O", 0.3048, 0.9541, 0.6722], ["O", 0.6624, 0.7251, 0.7019], ["O", 0.1483, 0.965, 0.8147], ["O", 0.6344, 0.6222, 0.4457], ["O", 0.5819, 0.7332, 0.5637], ["O", 0.7953, 0.3062, 0.9706], ["O", 0.2323, 0.3177, 0.471], ["O", 0.0483, 0.5641, 0.9149], ["Nb", 0.0784, 0.3427, 0.6061], ["O", 0.8985, 0.4178, 0.6885], ["Nb", 0.7595, 0.9774, 0.4685], ["O", 0.7404, 0.2328, 0.5443], ["O", 0.5124, 0.7243, 0.7591], ["Nb", 0.6296, 0.6583, 0.9508], ["Nb", 0.8325, 0.3773, 0.6435], ["O", 0.148, 0.3755, 0.9162], ["O", 0.0144, 0.4074, 0.7451], ["O", 0.5988, 0.1682, 0.8373], ["O", 0.6153, 0.6561, 0.9957], ["O", 0.9014, 0.4111, 0.4375], ["O", 0.2015, 0.1443, 0.8226], ["O", 0.3422, 0.4271, 0.8767], ["O", 0.7359, 0.8436, 0.4603], ["Nb", 0.4225, 0.5926, 0.6665], ["O", 0.3258, 0.2444, 0.9126], ["O", 0.2995, 0.6431, 0.7841], ["O", 0.9036, 0.5525, 0.759], ["O", 0.2658, 0.0064, 0.7493], ["Nb", 0.1983, 0.258, 0.6861], ["Nb", 0.3966, 0.9256, 0.8682], ["Nb", 0.4635, 0.4395, 0.5244], ["O", 0.4783, 0.5473, 0.5533], ["O", 0.7322, 0.2891, 0.6695], ["Nb", 0.9325, 0.1216, 0.626], ["O", 0.0305, 0.0452, 0.6385], ["O", 0.5378, 0.0761, 0.7718], ["Nb", 0.2427, 0.8448, 0.9285], ["O", 0.0769, 0.5602, 0.6944], ["O", 0.407, 0.5611, 0.722], ["Nb", 0.3477, 0.9583, 0.4707], ["Nb", 0.4555, 0.687, 0.8911], ["Nb", 0.8483, 0.8406, 0.9397], ["O", 0.448, 0.048, 0.8818], ["Nb", 0.1253, 0.8408, 0.8492], ["O", 0.8391, 0.4738, 0.8197], ["Nb", 0.7999, 0.1825, 0.69], ["Nb", 0.3094, 0.3713, 0.9222], ["O", 0.9482, 0.1441, 0.5214], ["O", 0.8498, 0.0753, 0.5854], ["O", 0.888, 0.503, 0.962], ["Nb", 0.5102, 0.2, 0.7988], ["O", 0.0075, 0.222, 0.5961], ["O", 0.9468, 0.3159, 0.7943], ["Nb", 0.5795, 0.0406, 0.7267], ["O", 0.2185, 0.3927, 0.699], ["O", 0.5065, 0.74, 0.9409], ["O", 0.4857, 0.0894, 0.6952], ["Nb", 0.5944, 0.4286, 0.915], ["Nb", 0.5443, 0.798, 0.7179], ["O", 0.0859, 0.1265, 0.4555], ["O", 0.5708, 0.5559, 0.6772], ["O", 0.3321, 0.3783, 0.5306], ["O", 0.5494, 0.4346, 0.8635], ["O", 0.086, 0.222, 0.7113], ["O", 0.2958, 0.1628, 0.6974], ["O", 0.0966, 0.5979, 0.4377], ["O", 0.7515, 0.0208, 0.5164], ["O", 0.477, 0.4743, 0.4794], ["O", 0.9666, 0.5374, 0.488], ["O", 0.6805, 0.0574, 0.44], ["O", 0.1729, 0.7242, 0.952], ["O", 0.1823, 0.2991, 0.7736], ["Nb", 0.8389, 0.4005, 0.8627], ["O", 0.2002, 0.7243, 0.4723], ["O", 0.9565, 0.4128, 0.618], ["O", 0.6699, 0.6704, 0.6268], ["O", 0.4774, 0.5106, 0.7941], ["O", 0.1328, 0.3708, 0.5642], ["O", 0.0476, 0.0223, 0.8758], ["O", 0.0075, 0.3284, 0.9696], ["O", 0.6728, 0.5149, 0.5731], ["O", 0.9572, 0.7691, 0.955], ["O", 0.801, 0.9205, 0.9737], ["Nb", 0.1781, 0.6245, 0.9144], ["O", 0.9381, 0.1254, 0.9619], ["O", 0.2013, 0.5864, 0.8658], ["O", 0.046, 0.195, 0.913], ["O", 0.1018, 0.9843, 0.5189], ["Nb", 0.0483, 0.0653, 0.9324], ["O", 0.8917, 0.9998, 0.4574], ["O", 0.5173, 0.964, 0.9629], ["O", 0.7896, 0.1906, 0.9175], ["O", 0.8218, 0.076, 0.66], ["O", 0.6039, 0.3433, 0.9628], ["O", 0.3327, 0.0711, 0.9546], ["O", 0.6424, 0.9158, 0.7187], ["Nb", 0.0043, 0.2586, 0.7521], ["Nb", 0.4257, 0.6083, 0.7648], ["O", 0.1511, 0.952, 0.9345], ["O", 0.4633, 0.6252, 0.6214], ["O", 0.8204, 0.4237, 0.5271], ["O", 0.38, 0.904, 0.9172], ["O", 0.5707, 0.2842, 0.7727], ["Nb", 0.8965, 0.2517, 0.943], ["O", 0.0594, 0.7295, 0.5145], ["Nb", 0.194, 0.3576, 0.514], ["O", 0.3309, 0.3664, 0.9741], ["O", 0.6727, 0.5146, 0.9494], ["O", 0.4191, 0.605, 0.8542], ["O", 0.0143, 0.2086, 0.8489], ["Nb", 0.456, 0.0575, 0.9354], ["Nb", 0.7165, 0.3875, 0.5573], ["O", 0.137, 0.7702, 0.8926], ["O", 0.4606, 0.4234, 0.9263], ["O", 0.0864, 0.5447, 0.9848], ["O", 0.302, 0.8615, 0.9741], ["O", 0.6196, 0.1059, 0.9115], ["O", 0.6927, 0.1263, 0.7176], ["Nb", 0.4327, 0.4537, 0.8405], ["O", 0.2773, 0.6403, 0.6695], ["O", 0.1213, 0.1013, 0.976], ["O", 0.936, 0.9696, 0.9222], ["O", 0.7462, 0.4648, 0.8876], ["O", 0.6849, 0.13, 0.9845], ["O", 0.4874, 0.9775, 0.4696], ["O", 0.7558, 0.4925, 0.6486], ["Nb", 0.2622, 0.2831, 0.8096], ["O", 0.0824, 0.8907, 0.459], ["O", 0.2515, 0.9034, 0.8724], ["O", 0.8225, 0.8566, 0.8893], ["Nb", 0.6957, 0.6185, 0.6695], ["Nb", 0.0148, 0.4692, 0.9518], ["Nb", 0.9051, 0.9586, 0.8703], ["Nb", 0.8197, 0.1213, 0.5417], ["O", 0.2767, 0.4551, 0.813], ["O", 0.9297, 0.356, 0.9065], ["O", 0.1523, 0.4724, 0.6305], ["O", 0.5048, 0.1839, 0.956], ["Nb", 0.2718, 0.0355, 0.7955], ["O", 0.9274, 0.0174, 0.8233], ["O", 0.1714, 0.204, 0.5242], ["Nb", 0.0897, 0.6077, 0.4858], ["Nb", 0.138, 0.8418, 0.4975], ["O", 0.1704, 0.5034, 0.505], ["Nb", 0.9427, 0.5311, 0.7111], ["O", 0.163, 0.737, 0.8221], ["O", 0.3224, 0.7099, 0.9079], ["O", 0.1869, 0.3139, 0.8508], ["O", 0.1642, 0.2667, 0.6397], ["O", 0.4541, 0.9236, 0.7266], ["O", 0.3565, 0.4723, 0.6598], ["Nb", 0.6955, 0.1615, 0.8736], ["O", 0.4857, 0.8089, 0.8661], ["O", 0.0354, 0.3392, 0.4992], ["O", 0.6345, 0.2945, 0.901], ["Nb", 0.5744, 0.6249, 0.5874], ["O", 0.9837, 0.8456, 0.8489], ["O", 0.2546, 0.5317, 0.9401], ["O", 0.7674, 0.3415, 0.5996], ["O", 0.9993, 0.4192, 0.8519], ["O", 0.8298, 0.2757, 0.4761], ["Nb", 0.2072, 0.5805, 0.8179], ["Nb", 0.0471, 0.0915, 0.8251], ["O", 0.3686, 0.96, 0.8188], ["Nb", 0.0705, 0.3194, 0.8779], ["O", 0.5616, 0.5939, 0.9052], ["O", 0.3543, 0.1629, 0.789], ["O", 0.8426, 0.6131, 0.6921], ["O", 0.2782, 0.8853, 0.5061], ["O", 0.3243, 0.8818, 0.4325], ["Nb", 0.3515, 0.0209, 0.706], ["Nb", 0.9596, 0.4604, 0.792], ["O", 0.7442, 0.7371, 0.9408], ["O", 0.5795, 0.3635, 0.5377], ["O", 0.8869, 0.2168, 0.7295], ["O", 0.9152, 0.2417, 0.6569], ["O", 0.0821, 0.5399, 0.8011], ["Nb", 0.0814, 0.1158, 0.5045], ["O", 0.7847, 0.0529, 0.8663], ["O", 0.784, 0.2736, 0.8545], ["Nb", 0.6575, 0.2142, 0.949], ["O", 0.4616, 0.7431, 0.6859], ["Nb", 0.2034, 0.5171, 0.6707], ["Nb", 0.9107, 0.3897, 0.4876], ["O", 0.2837, 0.0825, 0.4665], ["O", 0.4147, 0.3124, 0.82], ["O", 0.0404, 0.1401, 0.7786]]}, "definitions": "The barrier for holes is the channel's valence edge less the insulator's, and that for electrons is the insulator's conduction edge less the channel's. By our own rule, the glass's valence edge passes over one filled level for every 20 anions, which in oxides usually puts it 0.2 to 0.7 eV under the highest, and with nitrogen can put it further. Its conduction edge passes over up to as many empty levels that are spread over fewer than ten atoms.", "notes_on_the_results": {"caveats": ["The channel has next to no gap in this calculation, and any that the real one has would lower the barrier for electrons."]}, "run_times": ["r²SCAN and HSE06 on the channel's crystal in our DFT code (8 atoms): 59 s on 16 vCPUs (AMD EPYC).", "melt, quench and vibrations of the glass with PET-MAD, 6 runs (98 atoms): 1,696 to 1,790 s each on 4 vCPUs (Intel Xeon).", "r²SCAN relaxation of the glass in our DFT code, 6 runs (98 atoms): 217 to 749 s each on 16 vCPUs (AMD EPYC, Intel Xeon).", "levels of the glass in our DFT code, once with HSE06 and twice with dielectric-dependent PBE0, 6 runs (98 atoms): 242 to 459 s each on 16 vCPUs (AMD EPYC).", "melt and quench of the insulator on the channel with PET-MAD, 10 runs (275 atoms): 759 to 1,732 s each on 16 vCPUs (AMD EPYC, Intel Xeon).", "r²SCAN relaxation of the stack in our DFT code, 10 runs (275 atoms): 591 to 1,367 s each on 16 vCPUs (AMD EPYC, Intel Xeon)."]}